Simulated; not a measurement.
{"formula": "Ba8Al10O5(BO3)12", "space_group": "P-1", "property": "point defect", "of": {"defect": "interstitial O"}, "method": {"name": "HSE06 supercell at one k-point, with the atoms held where r²SCAN left them after a search in PBEsol, and corrected for its size", "program": "VASP 6.6.1, with our DFT code for the band gap and the permittivities, and pydefect 0.10.1 for the correction"}, "notes": ["Charges from +2 to −2 were calculated, in a supercell of 71 atoms whose images lie 9.3 Å apart. There, at one mean-value k-point, away from Γ, VASP relaxed 16 defect structures with PBEsol, and then, with r²SCAN, the best at each charge that the defect held. A relaxation stops, often at its first step in the second functional, once it is predicted to gain under 4 meV more in the first or 8 meV in the second, and that gain is counted. One that runs out of steps may have up to 50 meV left. The size correction (after Kumagai and Oba) uses a static permittivity of 7.8 to 8.7 by axis.", "Each charge's spin was chosen at a k-point that splits degenerate levels, and in PBEsol unless another came close there, so a higher one may be the true one. Only its likeliest places were calculated, so a lower one may have been missed. Only the nearest neighbours are listed, so longer bonds may be left out.", "The remaining notes are on the crystal's structure and ground state.", "The gap in r²SCAN is typically 20 to 30% too narrow, by our tests."], "caution": "Some of these results are doubtful; see the notes after them.", "structure": {"cell": {"a": 9.255, "b": 9.823, "c": 11.109, "alpha": 76.17, "beta": 73.37, "gamma": 78.04}, "sites": [["Ba", "2i", 0.2764, 0.448, 0.8558], ["Ba", "2i", 0.2891, 0.5565, 0.443], ["Ba", "2i", 0.2897, 0.072, 0.4465], ["Ba", "2i", 0.3041, 0.9251, 0.8476], ["Al", "2i", 0.0481, 0.1605, 0.0073], ["Al", "2i", 0.0797, 0.292, 0.7068], ["Al", "2i", 0.0839, 0.7888, 0.7035], ["Al", "2i", 0.3696, 0.863, 0.2045], ["Al", "2i", 0.3973, 0.3659, 0.1866], ["B", "2i", 0.0605, 0.9243, 0.3369], ["B", "2i", 0.0685, 0.426, 0.3344], ["B", "2i", 0.3195, 0.151, 0.0915], ["B", "2i", 0.3823, 0.6585, 0.0601], ["B", "2i", 0.401, 0.2154, 0.6562], ["B", "2i", 0.4035, 0.7153, 0.645], ["O", "1a", 0, 0, 0], ["O", "2i", 0.0344, 0.562, 0.3595], ["O", "2i", 0.0372, 0.0622, 0.3529], ["O", "2i", 0.053, 0.6355, 0.6663], ["O", "2i", 0.0594, 0.1353, 0.6659], ["O", "2i", 0.0593, 0.2857, 0.8665], ["O", "2i", 0.0746, 0.7686, 0.8643], ["O", "2i", 0.2041, 0.8472, 0.3304], ["O", "2i", 0.214, 0.3568, 0.3209], ["O", "2i", 0.2408, 0.1173, 0.0185], ["O", "2i", 0.2741, 0.3138, 0.6346], ["O", "2i", 0.2756, 0.8153, 0.6274], ["O", "2i", 0.3243, 0.2898, 0.0887], ["O", "2i", 0.3624, 0.7981, 0.0747], ["O", "2i", 0.3814, 0.554, 0.1672], ["O", "2i", 0.3953, 0.0429, 0.1674], ["O", "2i", 0.4039, 0.6351, 0.939], ["O", "2i", 0.4217, 0.5838, 0.6215], ["O", "2i", 0.4371, 0.0916, 0.6162], ["O", "2i", 0.4831, 0.2482, 0.7308], ["O", "2i", 0.4957, 0.2475, 0.3013]], "relaxed_in": "r²SCAN", "starting_structure": "a calculated one from the Materials Project"}, "values": {"host_band_gap_eV": 6.25, "stable_charges": [1, 0, -1, -2], "transition_levels": [{"charges": "+1/0", "above_valence_band_eV": 0.98, "below_conduction_band_eV": 5.27}, {"charges": "0/-1", "above_valence_band_eV": 2.76, "below_conduction_band_eV": 3.49}, {"charges": "-1/-2", "above_valence_band_eV": 3.23, "below_conduction_band_eV": 3.02}]}, "ground_state": {"method": "r²SCAN", "program": "our DFT code", "energy_above_hull_meV_per_atom": 0, "magnetic_order": "none"}, "notes_on_the_results": {"notes": ["VASP then ran HSE06 on four of the defect's structures and on the perfect cell, with the atoms held. Those are the states that were stable in r²SCAN or might become so, and the hybrid hasn't tested any other charge. The valence-band top is the perfect cell's highest level, moved by r²SCAN's step from its k-point to the true top, and the gap of 6.2 eV is HSE06's by our DFT code.", "As the Fermi level rises through the gap, the defect's charge goes from +1 to 0, then −1, then −2. (+1/0) lies 0.98 eV above the valence-band top and 5.27 eV below the conduction-band bottom. (0/−1) lies 2.76 eV above the valence-band top and 3.49 eV below the conduction-band bottom. (−1/−2) lies 3.23 eV above the valence-band top and 3.02 eV below the conduction-band bottom.", "Counting from the valence-band top, the study from r²SCAN's energies, in the same gap, has (+1/0) at 0.94 eV; (0/−1) at 2.57 eV; (−1/−2) at 3.27 eV.", "At a charge of −2, it has 1 Al at 1.83 Å and 2 Ba at 2.48 Å, and one O atom has moved 1.0 Å away from it. At a charge of −1, with one unpaired electron and 78% of the atoms' spin on one O, it has 1 Al at 1.88 Å, 1 O at 2.24 Å and 2 Ba at 2.70 to 2.76 Å, and one O atom has moved 0.9 Å away from it. At a charge of 0, it has 1 O at 1.51 Å. At a charge of +1, with one unpaired electron and 96% of the atoms' spin on two O, it has 1 O at 1.36 Å.", "At a charge of +1, HSE06 leaves a force of 1.2 eV/Å, net of any in the perfect cell, on an atom, so that state might gain up to some tenths of an eV by relaxing.", "In the study in r²SCAN, the last hole at a charge of +1 is bound hardly more deeply, if at all, than one that traps itself in the perfect crystal, which gains 1.33 eV with its self-interaction avoided. So it may belong or pass to the host, and that charge may not be stable. HSE06 often makes so wide a gap too narrow, by a few tenths of an eV or, in the widest, by over 2 eV, so levels may lie further from one edge or both than is given, and one just inside the true gap may be missed."], "on_the_method": {"known_error": "This sort of defect wasn't checked systematically, but donors' levels deeper than 0.1 eV were 0.3 eV from measured ones on average, and anion vacancies' 0.5 eV."}}, "run_times": {"this_property": ["Our DFT code, r²SCAN single point (71 atoms, 12 k-points): 17 s on 16 vCPUs (AMD EPYC).", "Our DFT code, HSE06 single point with band energies (71 atoms, 6 k-points, bands at 3 k-points): 6.1 min on 32 vCPUs (AMD EPYC).", "Our DFT code, r²SCAN single point with band energies (71 atoms, 36 k-points, bands at 4 k-points): 32 s on 16 vCPUs (AMD EPYC).", "Our DFT code, r²SCAN DFPT Γ-point phonons, permittivity and Born charges with their ground state (71 atoms, 12 k-points, further k-points of its own for the field's response): 5.9 min on 16 vCPUs (AMD EPYC).", "pydefect, finite-size charge corrections, 18 runs: 2 to 3 s each on 4 vCPUs (AMD EPYC), summing to 39 s.", "Its runs, timed or not, include those on the perfect crystal, and the semilocal search for the defect's structures."]}}